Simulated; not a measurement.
{"material": "amorphous SiO₂/largely crystalline HfO₂ with an oxide layer of Ag", "family": "dipole layers between amorphous silica and largely crystalline hafnia", "design": {"dopant": "Ag", "codopant": null, "share": 50}, "added_cations_1e14_per_cm2": {"Ag": 7.26}, "method": "Learned potentials made this structure. NEP89 quenched the two films, and PET-MAD relaxed them, and then, with every mass set to 25 u, melted the middle of the stack at 5000 K, held it at 3200 K for 4.5 ps, cooled it to 1400 K in 9 ps and then to 100 K, and relaxed it. r²SCAN at 500 eV (PAW, Γ point, dipole correction) then relaxed it for up to 12 steps, towards 0.12 eV/Å. Atoms tagged 0 stayed where the potentials put them, and those tagged 2 moved as one body. The undoped stacks' and crystalline oxides' values were calculated beforehand in the DFT code, with the same PAW files. A threshold shift is the vacuum step of a blank, which is the same stack with a layer of HfO₂, less this stack's.", "check_against_measurements": "This method missed its check: for six elements, differences between mean shifts were 0.32 V off, where 0.25 was allowed and predicting no change gives 0.44. That supports a large change's direction, and not its size. The other quantities are unchecked. No measured shift was compared for Ag.", "limits": "There is no silicon channel, gate metal or fixed charge, and the layer was put at the interface by hand. The potentials have no explicit long-range electrostatics. PET-MAD's energies favour large dipoles more than r²SCAN's do, so it probably exaggerates differences between layers. The slab's free faces can set its gap. The melt's height is fixed by an assumed volume for each oxide, which the added thickness mostly repeats.", "note": "This is one small glass. Its step scatters from glass to glass by 0.6 to 1.2 V, depending on the layer, so only the mean of many is a prediction. A state's shares are as the DFT code divides it among the atoms, and another division would give other shares.", "zero_of_the_shifts": "The blank only adds HfO₂ to HfO₂, which should shift nothing, yet its vacuum step lies 0.26 ± 0.05 V from that of the stack with no layer, for an unknown cause. So the zero of these shifts is unsure by about that much, and those from the blank were mostly more negative than the measured ones.", "threshold_shift_of_all_cells_V": {"mean": -0.943, "standard_error": 0.082, "cells": 121, "mean_from_the_stack_with_no_layer": -0.669}, "r2SCAN": {"vacuum_step_hafnia_less_silica_eV": -0.88, "slab_gap_eV": 0.794, "highest_filled_state_shares": {"O": 0.51, "Si": 0.01, "Hf": 0.01, "Ag": 0.46}, "lowest_empty_state_shares": {"O": 0.36, "Si": 0.01, "Hf": 0.03, "Ag": 0.59}, "threshold_shift_V": -0.386, "largest_force_left_eV_per_angstrom": 0.084, "dopants": {"Ag": {"effective_coordination_number": 2.62, "oxygen_bond_angstrom": 2.239, "share_of_its_oxygens_on_Si": 0.47, "share_of_its_oxygens_on_Hf": 0.65}}, "Si_O_Si_bridges": 45, "oxygens_on_one_Si": 6, "O_O_bonds": 0}, "structure_from_the_learned_potentials": {"cell_angstrom": [10.5, 10.5, 28.0], "elements": "O O Si O O O O O O Si Si O Si Si Si O O O Si O O O Si O O O Si Si O O Si O O O Si O Si O O Si O O O O O Si O Si O Si Si O O Si Si Si O O O O O Si O O O O Si Si O O O O Hf O O Hf Hf O O Hf O O O Hf O O O O O O O O O Hf O O O Hf Hf O O Hf O Hf O O Hf O Hf O Hf O O O Hf O Hf Hf O O O O O Hf Hf O Hf Hf Hf Hf O O O O O O Hf O O O O Hf O O Ag O O Ag Ag O Ag Ag Ag Ag Ag O", "tags": "011110111000001011111011111000010110111000100010011000110110111011010101211221211111222112112222112221111222212121111222221121121111112211222222111111111111", "positions_angstrom": [[4.499, 5.243, 7.892], [1.98, 2.785, 9.555], [5.542, 3.731, 13.406], [6.53, 7.594, 12.446], [2.022, 7.99, 11.452], [5.368, 9.921, 7.722], [6.028, 3.27, 14.934], [9.358, 0.162, 9.609], [10.482, 5.792, 10.423], [0.792, 3.009, 8.543], [7.914, 2.068, 6.268], [8.447, 5.785, 8.402], [2.76, 0.124, 5.528], [0.438, 2.083, 5.758], [9.144, 6.387, 9.746], [2.792, 8.955, 5.115], [1.695, 4.494, 11.704], [9.44, 7.94, 9.309], [0.223, 5.18, 11.969], [8.145, 6.26, 11.012], [9.988, 9.09, 11.584], [0.823, 3.657, 5.373], [3.31, 8.233, 10.491], [5.976, 1.149, 9.772], [7.446, 9.047, 10.485], [8.064, 1.81, 11.163], [1.523, 1.352, 12.328], [3.788, 9.513, 7.916], [1.086, 4.467, 7.824], [6.609, 2.054, 5.263], [2.963, 7.455, 5.945], [3.443, 6.789, 9.773], [4.731, 3.863, 5.638], [5.792, 2.517, 12.289], [4.418, 5.537, 9.514], [4.02, 1.155, 5.11], [2.623, 3.483, 10.872], [0.359, 6.201, 13.237], [4.705, 8.668, 11.199], [8.201, 5.135, 6.945], [9.337, 1.757, 5.515], [6.716, 5.608, 6.376], [0.176, 1.569, 11.419], [8.079, 3.522, 6.972], [2.84, 0.066, 7.147], [6.01, 0.874, 8.138], [5.776, 5.938, 10.319], [5.057, 2.26, 5.796], [9.622, 5.495, 6.174], [9.479, 1.616, 10.353], [6.488, 1.394, 11.334], [3.342, 8.028, 7.422], [1.396, 0.926, 5.068], [5.08, 5.308, 6.363], [1.003, 8.971, 12.273], [6.686, 6.152, 11.647], [7.493, 1.018, 7.459], [0.655, 8.765, 13.806], [6.497, 4.974, 12.768], [1.676, 6.366, 5.962], [3.942, 4.206, 10.302], [6.234, 8.958, 11.581], [9.854, 2.807, 9.316], [4.261, 6.503, 5.565], [3.211, 9.462, 9.429], [9.576, 4.108, 12.277], [0.707, 5.04, 6.312], [9.063, 9.196, 10.241], [0.707, 1.94, 7.34], [2.831, 2.193, 11.829], [5.08, 1.998, 7.409], [6.321, 10.481, 12.197], [9.181, 4.68, 21.393], [9.026, 7.359, 19.031], [4.077, 4.366, 13.536], [3.93, 2.093, 22.499], [7.43, 2.094, 22.501], [3.724, 2.423, 16.872], [5.679, 6.042, 22.874], [2.263, 8.771, 17.385], [2.256, 10.136, 19.258], [5.448, 10.083, 19.271], [7.302, 10.129, 16.926], [8.829, 8.782, 17.522], [0.426, 8.816, 21.117], [9.182, 3.238, 22.923], [3.929, 8.816, 21.114], [3.903, 10.205, 17.104], [9.371, 10.051, 19.123], [3.934, 6.094, 20.915], [3.939, 4.929, 17.183], [9.711, 2.263, 18.076], [7.424, 8.814, 21.116], [9.174, 9.928, 21.4], [7.428, 6.096, 20.915], [9.175, 0.794, 22.873], [2.328, 4.848, 19.304], [0.366, 6.512, 18.885], [5.677, 9.932, 21.403], [7.434, 3.566, 21.107], [2.179, 3.235, 22.917], [0.448, 0.821, 18.752], [9.255, 4.87, 19.12], [5.46, 3.577, 16.972], [9.503, 5.623, 15.749], [0.43, 6.096, 20.914], [5.682, 4.682, 21.392], [5.678, 0.797, 22.88], [0.426, 7.339, 22.503], [7.397, 4.457, 17.284], [3.928, 7.34, 22.503], [5.647, 5.24, 19.24], [9.174, 8.484, 22.928], [7.008, 7.633, 17.698], [0.195, 7.23, 15.095], [0.739, 5.183, 17.49], [7.503, 5.952, 18.748], [0.428, 2.092, 22.497], [2.177, 6.04, 22.87], [3.932, 3.564, 21.105], [2.178, 0.793, 22.87], [0.426, 0.845, 20.914], [9.101, 8.428, 15.531], [9.596, 4.079, 17.076], [7.424, 7.34, 22.504], [0.784, 3.142, 16.203], [2.229, 3.663, 17.513], [2.177, 9.927, 21.398], [5.637, 9.201, 17.575], [3.824, 6.18, 18.827], [4.253, 7.713, 17.62], [0.928, 10.358, 17.079], [2.093, 2.178, 18.847], [0.261, 7.893, 17.336], [3.936, 0.845, 20.916], [2.178, 8.483, 22.926], [3.867, 1.07, 18.642], [5.576, 2.279, 18.468], [7.425, 0.846, 20.917], [0.43, 3.565, 21.103], [5.675, 8.487, 22.932], [2.182, 4.679, 21.392], [9.178, 6.042, 22.872], [5.68, 3.24, 22.918], [7.589, 1.376, 15.522], [2.151, 7.533, 15.744], [1.142, 1.774, 13.813], [9.223, 2.311, 13.5], [2.235, 3.578, 14.482], [1.89, 10.315, 12.116], [10.43, 1.009, 15.503], [3.281, 6.125, 14.594], [8.432, 4.924, 14.079], [7.675, 1.679, 18.741], [8.841, 9.968, 13.923], [2.165, 7.448, 18.981]]}, "structure_after_r2SCAN": {"cell_angstrom": [10.5, 10.5, 28.0], "elements": "O O Si O O O O O O Si Si O Si Si Si O O O Si O O O Si O O O Si Si O O Si O O O Si O Si O O Si O O O O O Si O Si O Si Si O O Si Si Si O O O O O Si O O O O Si Si O O O O Hf O O Hf Hf O O Hf O O O Hf O O O O O O O O O Hf O O O Hf Hf O O Hf O Hf O O Hf O Hf O Hf O O O Hf O Hf Hf O O O O O Hf Hf O Hf Hf Hf Hf O O O O O O Hf O O O O Hf O O Ag O O Ag Ag O Ag Ag Ag Ag Ag O", "tags": "011110111000001011111011111000010110111000100010011000110110111011010101211221211111222112112222112221111222212121111222221121121111112211222222111111111111", "positions_angstrom": [[4.499, 5.243, 7.892], [2.029, 2.783, 9.501], [5.851, 3.664, 13.285], [6.646, 7.527, 12.382], [2.147, 7.916, 11.39], [5.368, 9.921, 7.722], [6.479, 3.21, 14.753], [9.461, 0.139, 9.53], [10.637, 5.758, 10.255], [0.792, 3.009, 8.543], [7.914, 2.068, 6.268], [8.447, 5.785, 8.402], [2.76, 0.124, 5.528], [0.438, 2.083, 5.758], [9.285, 6.389, 9.651], [2.792, 8.955, 5.115], [1.869, 4.513, 11.62], [9.58, 7.936, 9.192], [0.386, 5.198, 11.816], [8.343, 6.327, 10.963], [10.091, 9.046, 11.502], [0.823, 3.657, 5.373], [3.44, 8.216, 10.467], [6.027, 1.091, 9.77], [7.565, 9.004, 10.41], [8.175, 1.727, 11.146], [1.63, 1.288, 12.171], [3.788, 9.513, 7.916], [1.086, 4.467, 7.824], [6.609, 2.054, 5.263], [2.963, 7.455, 5.945], [3.622, 6.774, 9.776], [4.731, 3.863, 5.638], [5.929, 2.435, 12.208], [4.549, 5.504, 9.501], [4.02, 1.155, 5.11], [2.744, 3.461, 10.787], [0.548, 6.299, 13.0], [4.836, 8.679, 11.157], [8.201, 5.135, 6.945], [9.337, 1.757, 5.515], [6.716, 5.608, 6.376], [0.265, 1.568, 11.336], [8.079, 3.522, 6.972], [2.84, 0.066, 7.147], [6.01, 0.874, 8.138], [5.957, 5.868, 10.24], [5.057, 2.26, 5.796], [9.622, 5.495, 6.174], [9.554, 1.58, 10.299], [6.614, 1.305, 11.291], [3.342, 8.028, 7.422], [1.396, 0.926, 5.068], [5.08, 5.308, 6.363], [1.14, 8.956, 12.126], [6.878, 6.114, 11.545], [7.493, 1.018, 7.459], [0.912, 8.877, 13.686], [6.794, 4.894, 12.629], [1.676, 6.366, 5.962], [4.09, 4.149, 10.249], [6.374, 8.901, 11.526], [9.857, 2.815, 9.298], [4.261, 6.503, 5.565], [3.265, 9.454, 9.436], [9.745, 4.146, 12.168], [0.707, 5.04, 6.312], [9.18, 9.167, 10.145], [0.707, 1.94, 7.34], [2.938, 2.174, 11.752], [5.08, 1.998, 7.409], [6.505, 10.404, 12.19], [9.76, 4.555, 20.996], [9.595, 7.25, 18.697], [4.402, 4.295, 13.412], [4.508, 1.969, 22.102], [8.008, 1.97, 22.104], [4.352, 2.365, 16.635], [6.257, 5.918, 22.477], [2.816, 8.744, 17.006], [2.817, 10.048, 18.867], [6.02, 9.976, 18.853], [7.83, 10.092, 16.469], [9.348, 8.702, 17.248], [1.004, 8.692, 20.72], [9.761, 3.113, 22.526], [4.508, 8.691, 20.718], [4.444, 10.16, 16.715], [9.928, 9.971, 18.76], [4.512, 5.97, 20.518], [4.445, 4.896, 16.816], [10.15, 2.097, 17.654], [8.002, 8.69, 20.719], [9.752, 9.804, 21.004], [8.006, 5.971, 20.518], [9.753, 0.67, 22.476], [2.874, 4.78, 18.913], [0.947, 6.424, 18.505], [6.256, 9.808, 21.007], [8.012, 3.441, 20.71], [2.757, 3.111, 22.52], [1.0, 0.76, 18.378], [9.853, 4.768, 18.738], [6.022, 3.597, 16.94], [9.945, 5.582, 15.511], [1.008, 5.972, 20.517], [6.26, 4.558, 20.995], [6.257, 0.673, 22.483], [1.005, 7.214, 22.107], [7.976, 4.378, 16.949], [4.506, 7.216, 22.106], [6.197, 5.092, 18.757], [9.752, 8.359, 22.531], [7.526, 7.589, 17.424], [0.624, 7.214, 14.843], [1.329, 5.143, 17.061], [8.085, 5.879, 18.386], [1.006, 1.968, 22.1], [2.756, 5.916, 22.473], [4.51, 3.44, 20.708], [2.756, 0.669, 22.474], [1.004, 0.721, 20.517], [9.455, 8.317, 15.262], [10.156, 3.996, 16.756], [8.003, 7.215, 22.108], [1.29, 2.999, 15.937], [2.788, 3.584, 17.152], [2.756, 9.803, 21.002], [6.152, 9.129, 17.15], [4.355, 6.135, 18.442], [4.79, 7.65, 17.21], [1.497, 10.32, 16.707], [2.607, 2.104, 18.496], [0.766, 7.864, 16.995], [4.514, 0.721, 20.519], [2.756, 8.358, 22.529], [4.396, 0.993, 18.309], [6.047, 2.282, 18.414], [8.004, 0.721, 20.52], [1.008, 3.441, 20.706], [6.253, 8.362, 22.536], [2.76, 4.555, 20.995], [9.756, 5.918, 22.475], [6.259, 3.115, 22.521], [7.546, 1.376, 15.35], [2.628, 7.561, 15.353], [1.262, 1.609, 13.683], [9.54, 2.514, 13.548], [2.567, 3.458, 14.215], [2.007, 10.287, 11.813], [10.623, 0.833, 15.346], [3.698, 6.061, 14.374], [8.54, 5.152, 14.029], [8.124, 1.622, 18.35], [8.943, 9.825, 13.739], [2.717, 7.382, 18.578]]}, "run_times": ["melt and quench of 2 cells with the learned potential PET-MAD, 64 runs (156 atoms): 2,082 to 5,046 s each on 4 vCPUs (AMD EPYC, Intel Xeon).", "r²SCAN relaxation, 124 runs (156 atoms): 103 to 966 s each on 16 vCPUs (AMD EPYC, Intel Xeon).", "HSE06 single point, 4 runs (156 atoms): 426 to 676 s each on 16 vCPUs (AMD EPYC, Intel Xeon)."]}